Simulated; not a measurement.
{"formula": "C10H4Br4N2", "space_group": "P-1", "property": "refractive index and optical absorption", "method": {"name": "r²SCAN+rVV10 by independent particles, moved to HSE06's gap, without excitons, local fields, phonons or spin–orbit coupling", "program": "dft", "known_error": "In our tests on three crystals of molecules or rare-gas atoms the refractive index was 6 to 9% too high, partly because their relaxed cells are denser than the measured ones."}, "notes": ["Local fields, which are strong in a molecule or a molecular ion, would lower the index most along its bonds, and can halve the birefringence.", "The onsets rest on HSE06's gap, which is too narrow in such crystals, and leave out excitons, which lower a real edge and so take back much of that error, or reverse it. In our two tests, that gap lay 0.3 and 0.4 eV above the measured edge of absorption.", "Coordinates of k are in the reciprocal axes of the conventional cell.", "The remaining notes are on the crystal's structure and ground state.", "In a crystal of molecules, the gap in r²SCAN+rVV10 was typically 35 to 45% narrower than by G₀W₀ in our tests."], "structure": {"cell": {"a": 7.388, "b": 7.887, "c": 10.969, "alpha": 96.4, "beta": 105.55, "gamma": 95.65}, "sites": [["C", "2i", 0.0032, 0.2118, 0.2624], ["C", "2i", 0.0268, 0.6343, 0.7867], ["C", "2i", 0.1298, 0.4683, 0.199], ["C", "2i", 0.1524, 0.9025, 0.7156], ["C", "2i", 0.1875, 0.1695, 0.2953], ["C", "2i", 0.188, 0.8937, 0.596], ["C", "2i", 0.2727, 0.028, 0.8098], ["C", "2i", 0.332, 0.2817, 0.2783], ["C", "2i", 0.4118, 0.1363, 0.7826], ["C", "2i", 0.4302, 0.1129, 0.6595], ["H", "2i", 0.2171, 0.0535, 0.3372], ["H", "2i", 0.4774, 0.2542, 0.3039], ["H", "2i", 0.4622, 0.8066, 0.3665], ["H", "2i", 0.5046, 0.2347, 0.855], ["N", "2i", 0.3032, 0.4285, 0.2303], ["N", "2i", 0.3207, 0.9913, 0.5674], ["Br", "2i", 0.0358, 0.7233, 0.4611], ["Br", "2i", 0.0978, 0.6786, 0.1321], ["Br", "2i", 0.2503, 0.0501, 0.978], ["Br", "2i", 0.2719, 0.5682, 0.8254]], "relaxed_in": "r²SCAN+rVV10", "starting_structure": "a measured one from the Crystallography Open Database"}, "values": {"refractive_index_at_long_wavelengths": 1.86, "electronic_permittivity": 3.46, "refractive_index_at_589_nm": 1.91, "refractive_index_at_589_nm_by_polarisation": {"at 42° from b": 1.85, "at 40° from c": 1.9, "at 45° from a": 1.99}, "birefringence_at_long_wavelengths": 0.131, "birefringence_at_589_nm": 0.142, "abbe_number": 22, "onset_of_direct_absorption_at_1_per_μm_eV": 4.64, "onset_above_band_gap_eV": 0.11, "onset_of_direct_absorption_at_10_per_μm_eV": 4.67, "direct_absorption_at_589_nm_per_μm": 0, "efficiency_of_an_ideal_solar_cell_0.5_μm_thick_by_direct_absorption_percent": 0.0}, "ground_state": {"method": "r²SCAN+rVV10", "program": "dft", "energy_above_hull_meV_per_atom": 313, "magnetic_order": "none"}, "notes_on_the_results": {"notes": ["Every transition is moved up by 0.81 eV, which makes the least direct gap 4.64 eV, as in HSE06. The band gap in HSE06 is 4.52 eV, and without phonons nothing is absorbed between the two.", "The transition across r²SCAN+rVV10's least direct gap, at a point near k = (0.42, −0.33, 0.31), is weak: its Kane energy 2|p|²/m is 0.52 eV, as a mean over polarisations. The first transition at that point whose mean Kane energy is 1 eV or more lies 0.48 eV higher. But absorption is strong just above that gap, so the transition across the least direct gap doesn't describe the edge.", "The polarisations' onsets lie close together: their spread, from where one reaches 1 per μm to where all do, is 0.04 eV.", "Up to 12 eV, the mean ε₂, smoothed by 0.1 eV, has peaks of 5.1 at 5.6 eV and 4.6 at 10.3 eV."]}, "run_times": {"this_property": ["HSE06 single point with band energies (40 atoms, 12 k-points, bands at 9 k-points): 26 s on 32 vCPUs (AMD EPYC).", "r²SCAN+rVV10 single point with independent-particle optics (40 atoms, 36 k-points, 208 bands, k·p interpolation between the k-points): 52 s on 16 vCPUs (AMD EPYC).", "r²SCAN+rVV10 single point with independent-particle optics (40 atoms, 36 k-points, 1 k-point for the optics, 71 empty bands): 41 s on 16 vCPUs (Intel Xeon).", "Together these used 39 vCPU-minutes."]}}